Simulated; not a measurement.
{"formula": "Mg2P2O7", "space_group": "C2/m", "property": "electric field gradients and quadrupole couplings", "method": {"name": "r²SCAN", "program": "dft", "known_error": "In our tests on 74 crystals, 83 quadrupole couplings of various elements lay typically 10% from the measured ones, and within 25% four times in five, though small ones can be far off."}, "notes": ["The gradients are for atoms at rest. Vzz is the tensor's principal value of largest size. A coupling is the size of eQVzz/h, for the isotope's tabulated quadrupole moment Q (Stone, IAEA, INDC(NDS)-0833, 2021). A site's number counts its element's sites in the structure's order.", "The remaining notes are on the crystal's structure and ground state.", "The gap in r²SCAN is typically 20 to 30% too narrow, by our tests."], "values": {"sites": {"Mg": {"Vzz_1e21_V_per_m2": 1.81, "asymmetry": 0.09, "Vzz_axis": "at 86° to its shortest bond (to O)", "isotope": "25Mg", "quadrupole_coupling_size_MHz": 8.69, "highest_NQR_line_MHz": 2.6}, "P": {"Vzz_1e21_V_per_m2": 6.82, "asymmetry": 0.05}, "O1": {"Vzz_1e21_V_per_m2": 15.5, "asymmetry": 0.08, "isotope": "17O", "quadrupole_coupling_size_MHz": 9.62, "highest_NQR_line_MHz": 2.88}, "O2": {"Vzz_1e21_V_per_m2": 9.56, "asymmetry": 0.39, "isotope": "17O", "quadrupole_coupling_size_MHz": 5.92, "highest_NQR_line_MHz": 1.73}, "O3": {"Vzz_1e21_V_per_m2": 9.12, "asymmetry": 0.44, "isotope": "17O", "quadrupole_coupling_size_MHz": 5.65, "highest_NQR_line_MHz": 1.64}}}, "structure": {"cell": {"a": 6.462, "b": 8.288, "c": 4.507, "beta": 103.67}, "sites": [["Mg", "4g", 0, 0.3121, 0], ["P", "4i", 0.2198, 0, 0.4065], ["O", "2c", 0, 0, 0.5], ["O", "4i", 0.3812, 0, 0.7131], ["O", "8j", 0.2264, 0.1524, 0.2203]], "relaxed_in": "r²SCAN", "starting_structure": "a calculated one from the Materials Project"}, "ground_state": {"method": "r²SCAN", "program": "dft", "energy_above_hull_meV_per_atom": 0, "magnetic_order": "none"}, "run_times": {"this_property": ["r²SCAN single point with electric field gradients (11 atoms, 324 k-points): 8 s on 4 vCPUs (AMD EPYC)."]}}